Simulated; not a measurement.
{"formula": "KOH", "space_group": "P2_1/c", "property": "relaxed structure and ground state", "method": {"name": "PBE+D3", "program": "dft", "in_general": "The crystal is relaxed with density functional theory in a plane-wave PAW code, using PBE+D3, with spin. That is PBE, a GGA functional, with the D3(BJ) correction for dispersion forces. DFT starts from a learned potential's guess (PET-MAD or PET-OMat) where that lies near the starting structure, and from the starting structure too where the guess goes far. A few collinear magnetic orders are tried wherever a moment survives, and the relaxation keeps the starting symmetry unless such an order lowers it. All this is at 0 K, for perfectly ordered crystals, without zero-point energy, spin–orbit coupling or a Hubbard U.", "caveats": ["When hot, KOH is cubic, with its OH ions oriented at random. This is an ordered monoclinic form."]}, "structure": {"cell": {"a": 5.599, "b": 3.945, "c": 7.89, "beta": 110.96}, "sites": [["K", "4e", 0.2189, 0.249, 0.4303], ["O", "4e", 0.2917, 0.7285, 0.1998], ["H", "4e", 0.4347, 0.6091, 0.7339]], "relaxed_in": "PBE+D3", "starting_structure": "a measured one, of the deuterated compound, from the Crystallography Open Database", "before_relaxation": {"space_group": "P2_1/c", "cell": {"a": 5.903, "b": 3.942, "c": 7.922, "beta": 113.95}, "sites": [["K", "4e", 0.205, 0.243, 0.441], ["O", "4e", 0.266, 0.736, 0.211], ["H", "4e", 0.431, 0.639, 0.737]]}}, "values": {"volume_Å3_per_atom": 13.56, "density_g_per_cm3": 2.29, "formation_energy_eV_per_atom": -1.42, "band_gap_eV": 3.93, "least_direct_gap_eV": 3.95, "magnetic_order": "none"}, "measured": ["Measured at an unlisted temperature: a = 5.903 Å, b = 3.942 Å, c = 7.922 Å and β = 113.95° (Mach et al., Zeitschrift für anorganische und allgemeine Chemie 553, 187, 1987; COD 1538672). That crystal had deuterium in place of hydrogen. The relaxed volume is 3.4% smaller. In the measured cell, the relaxed fractional coordinates put every atom within 0.21 Å of its measured place."], "notes_on_the_results": {"notes": ["Relaxed KOH: space group P2_1/c, 12 atoms in the primitive cell, 13.56 Å³ per atom, 2.29 g/cm³", "Neighbours: K has 7 O at 2.67 to 3.25 Å. O has 1 H at 0.98 Å and 7 K at 2.67 to 3.25 Å. H has 1 O at 0.98 Å, and faces 1 O at 1.95 Å (O–H···O 178°). The shortest K–K distance is 3.54 Å.", "The strongest bonds, judged by their lengths, form a three-dimensional network, which would be layers without the K–O bonds of 3.21 Å or more.", "DFT ends in this structure both from the starting structure and from a learned potential's guess.", "Formation energy: −1.420 eV per atom, from bcc K (space group Im-3m), O₂ molecules and H₂ molecules.", "Magnetism: no moments survive from a start with parallel spins.", "Band gap (PBE+D3): 3.93 eV, indirect, from the zone-boundary point k = (0.5, 0, 0) to Γ. The least direct gap is 3.95 eV, at Γ. Here k is in the reciprocal axes of the conventional cell."]}, "run_times": {"this_calculation": ["PBE+D3 single point, 3 runs (12 atoms): from 8 s (240 k-points) to 11 s (50 k-points, spin-polarised) on 4 vCPUs (Intel Xeon), summing to 30 s.", "PBE+D3 relaxation, 2 runs (12 atoms, 8 steps): 13 s (60 k-points) and 19 s (36 k-points) on 4 vCPUs.", "PBE+D3 single point with band energies, 2 runs (12 atoms, 60 k-points): 4 s (bands at 22 k-points) and 10 s (bands at 135 k-points) on 4 vCPUs (Intel Xeon).", "s-dftd3, D3 dispersion energies at several volumes (12 atoms): 1 s on 4 vCPUs (Intel Xeon).", "Together these used 5.1 vCPU-minutes."]}}